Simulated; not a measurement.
{"series": "Responses to fields and strains: GaN with 8 Ca on cation sites and 8 Hf on cation sites, in a cell of 48 formula units, as a film", "what_changes": "the strain", "about": "These values are gathered from the members' own records, and the series may have further members that aren't given here. A pair of members is compared in the methods that have both. The methods disagree on it if two put it in opposite orders, each by more than any stated margin, and it's otherwise too close to tell if one is within that margin. Signs are counted likewise. A percentage is null where the mean size is within the margin. Agreement between methods doesn't show that they're right.", "quantities": [{"quantity": "the wurtzite phase's static permittivity along c", "methods_and_checks": ["DFT, for one domain at 0 K, from structures that the learned potential PET-MAD proposed. Each functional has its own relaxations. Against measurements, the static permittivity of stress-free cells in r²SCAN+rVV10 had errors of +0 to +1% (2 values) in GaN."], "members": [{"member": "-2%", "r²SCAN+rVV10": 12.51, "r²SCAN": 12.69, "PBEsol": 13.25, "LDA": 12.77}, {"member": "0%", "r²SCAN+rVV10": 13.45, "r²SCAN": 13.72, "PBEsol": 14.26, "LDA": 13.69}, {"member": "2%", "r²SCAN+rVV10": 14.41, "r²SCAN": 14.62, "PBEsol": 15.45, "LDA": 14.91}], "agreement": {"margin": 0.05, "all methods": {"on_each_member's_sign": {"agree": 3, "disagree": 0}, "on_each_pair's_order": {"agree": 3, "disagree": 0}}, "r²SCAN against r²SCAN+rVV10": {"on_each_member's_sign": {"agree": 3, "disagree": 0}, "on_each_pair's_order": {"agree": 3, "disagree": 0}, "mean_difference": 0.22, "mean_absolute_difference_as_percent_of_the_mean_size": 1.6, "mean_absolute_difference_in_changes_between_members_as_percent_of_their_mean_size": 4.7}, "PBEsol against r²SCAN+rVV10": {"on_each_member's_sign": {"agree": 3, "disagree": 0}, "on_each_pair's_order": {"agree": 3, "disagree": 0}, "mean_difference": 0.863, "mean_absolute_difference_as_percent_of_the_mean_size": 6.4, "mean_absolute_difference_in_changes_between_members_as_percent_of_their_mean_size": 15.8}, "LDA against r²SCAN+rVV10": {"on_each_member's_sign": {"agree": 3, "disagree": 0}, "on_each_pair's_order": {"agree": 3, "disagree": 0}, "mean_difference": 0.333, "mean_absolute_difference_as_percent_of_the_mean_size": 2.5, "mean_absolute_difference_in_changes_between_members_as_percent_of_their_mean_size": 13.7}}}, {"quantity": "the wurtzite phase's e33, in C/m²", "methods_and_checks": ["DFT, for one domain at 0 K, from structures that the learned potential PET-MAD proposed. Each functional has its own relaxations. This quantity wasn't checked against measurements in GaN."], "members": [{"member": "-2%", "r²SCAN+rVV10": 0.88, "r²SCAN": 0.79, "PBEsol": 0.84, "LDA": 0.92}, {"member": "0%", "r²SCAN+rVV10": 1.42, "r²SCAN": 1.3, "PBEsol": 1.39, "LDA": 1.51}, {"member": "2%", "r²SCAN+rVV10": 1.9, "r²SCAN": 1.77, "PBEsol": 1.92, "LDA": 2.06}], "agreement": {"margin": 0.015, "all methods": {"on_each_member's_sign": {"agree": 3, "disagree": 0}, "on_each_pair's_order": {"agree": 3, "disagree": 0}}, "r²SCAN against r²SCAN+rVV10": {"on_each_member's_sign": {"agree": 3, "disagree": 0}, "on_each_pair's_order": {"agree": 3, "disagree": 0}, "mean_difference": -0.113, "mean_absolute_difference_as_percent_of_the_mean_size": 8.1, "mean_absolute_difference_in_changes_between_members_as_percent_of_their_mean_size": 3.9}, "PBEsol against r²SCAN+rVV10": {"on_each_member's_sign": {"agree": 3, "disagree": 0}, "on_each_pair's_order": {"agree": 3, "disagree": 0}, "mean_difference": -0.0167, "mean_absolute_difference_as_percent_of_the_mean_size": 2.1, "mean_absolute_difference_in_changes_between_members_as_percent_of_their_mean_size": 5.9}, "LDA against r²SCAN+rVV10": {"on_each_member's_sign": {"agree": 3, "disagree": 0}, "on_each_pair's_order": {"agree": 3, "disagree": 0}, "mean_difference": 0.0967, "mean_absolute_difference_as_percent_of_the_mean_size": 6.9, "mean_absolute_difference_in_changes_between_members_as_percent_of_their_mean_size": 11.8}}}, {"quantity": "the wurtzite phase's d33 with its plane clamped, in pm/V", "methods_and_checks": ["DFT, for one domain at 0 K, from structures that the learned potential PET-MAD proposed. Each functional has its own relaxations. This quantity wasn't checked against measurements in GaN."], "members": [{"member": "-2%", "r²SCAN+rVV10": 3.34, "r²SCAN": 3.03, "PBEsol": 3.34, "LDA": 3.45}, {"member": "0%", "r²SCAN+rVV10": 6.39, "r²SCAN": 5.86, "PBEsol": 6.61, "LDA": 6.82}, {"member": "2%", "r²SCAN+rVV10": 9.99, "r²SCAN": 9.33, "PBEsol": 10.81, "LDA": 11.06}], "agreement": {"margin": 0.05, "all methods": {"on_each_member's_sign": {"agree": 3, "disagree": 0}, "on_each_pair's_order": {"agree": 3, "disagree": 0}}, "r²SCAN against r²SCAN+rVV10": {"on_each_member's_sign": {"agree": 3, "disagree": 0}, "on_each_pair's_order": {"agree": 3, "disagree": 0}, "mean_difference": -0.5, "mean_absolute_difference_as_percent_of_the_mean_size": 7.6, "mean_absolute_difference_in_changes_between_members_as_percent_of_their_mean_size": 5.3}, "PBEsol against r²SCAN+rVV10": {"on_each_member's_sign": {"agree": 3, "disagree": 0}, "on_each_pair's_order": {"agree": 3, "disagree": 0}, "mean_difference": 0.347, "mean_absolute_difference_as_percent_of_the_mean_size": 5.3, "mean_absolute_difference_in_changes_between_members_as_percent_of_their_mean_size": 12.3}, "LDA against r²SCAN+rVV10": {"on_each_member's_sign": {"agree": 3, "disagree": 0}, "on_each_pair's_order": {"agree": 3, "disagree": 0}, "mean_difference": 0.537, "mean_absolute_difference_as_percent_of_the_mean_size": 8.2, "mean_absolute_difference_in_changes_between_members_as_percent_of_their_mean_size": 14.4}}}, {"quantity": "the wurtzite phase's thickness coupling kt², in %", "methods_and_checks": ["DFT, for one domain at 0 K, from structures that the learned potential PET-MAD proposed. Each functional has its own relaxations. This quantity wasn't checked against measurements in GaN."], "members": [{"member": "-2%", "r²SCAN+rVV10": 2.6, "r²SCAN": 2.1, "PBEsol": 2.3, "LDA": 2.7}, {"member": "0%", "r²SCAN+rVV10": 7.1, "r²SCAN": 5.9, "PBEsol": 6.8, "LDA": 7.8}, {"member": "2%", "r²SCAN+rVV10": 13.0, "r²SCAN": 11.3, "PBEsol": 13.2, "LDA": 14.7}], "agreement": {"margin": 0.15, "all methods": {"on_each_member's_sign": {"agree": 3, "disagree": 0}, "on_each_pair's_order": {"agree": 3, "disagree": 0}}, "r²SCAN against r²SCAN+rVV10": {"on_each_member's_sign": {"agree": 3, "disagree": 0}, "on_each_pair's_order": {"agree": 3, "disagree": 0}, "mean_difference": -1.13, "mean_absolute_difference_as_percent_of_the_mean_size": 15.0, "mean_absolute_difference_in_changes_between_members_as_percent_of_their_mean_size": 11.5}, "PBEsol against r²SCAN+rVV10": {"on_each_member's_sign": {"agree": 3, "disagree": 0}, "on_each_pair's_order": {"agree": 3, "disagree": 0}, "mean_difference": -0.133, "mean_absolute_difference_as_percent_of_the_mean_size": 3.5, "mean_absolute_difference_in_changes_between_members_as_percent_of_their_mean_size": 4.8}, "LDA against r²SCAN+rVV10": {"on_each_member's_sign": {"agree": 3, "disagree": 0}, "on_each_pair's_order": {"agree": 3, "disagree": 0}, "mean_difference": 0.833, "mean_absolute_difference_as_percent_of_the_mean_size": 11.0, "mean_absolute_difference_in_changes_between_members_as_percent_of_their_mean_size": 15.4}}}, {"quantity": "the wurtzite phase's C33, in GPa", "methods_and_checks": ["DFT, for one domain at 0 K, from structures that the learned potential PET-MAD proposed. Each functional has its own relaxations. Against measurements, the stiffness of stress-free cells in r²SCAN+rVV10 had errors of −2 to +5% (5 values) in GaN."], "members": [{"member": "-2%", "r²SCAN+rVV10": 263.0, "r²SCAN": 260.0, "PBEsol": 250.0, "LDA": 267.0}, {"member": "0%", "r²SCAN+rVV10": 222.0, "r²SCAN": 221.0, "PBEsol": 210.0, "LDA": 221.0}, {"member": "2%", "r²SCAN+rVV10": 190.0, "r²SCAN": 190.0, "PBEsol": 177.0, "LDA": 187.0}], "agreement": {"margin": 1.5, "all methods": {"on_each_member's_sign": {"agree": 3, "disagree": 0}, "on_each_pair's_order": {"agree": 3, "disagree": 0}}, "r²SCAN against r²SCAN+rVV10": {"on_each_member's_sign": {"agree": 3, "disagree": 0}, "on_each_pair's_order": {"agree": 3, "disagree": 0}, "mean_difference": -1.33, "mean_absolute_difference_as_percent_of_the_mean_size": 0.6, "mean_absolute_difference_in_changes_between_members_as_percent_of_their_mean_size": 4.1}, "PBEsol against r²SCAN+rVV10": {"on_each_member's_sign": {"agree": 3, "disagree": 0}, "on_each_pair's_order": {"agree": 3, "disagree": 0}, "mean_difference": -12.7, "mean_absolute_difference_as_percent_of_the_mean_size": 5.6, "mean_absolute_difference_in_changes_between_members_as_percent_of_their_mean_size": 1.4}, "LDA against r²SCAN+rVV10": {"on_each_member's_sign": {"agree": 3, "disagree": 0}, "on_each_pair's_order": {"agree": 3, "disagree": 0}, "mean_difference": 0.0, "mean_absolute_difference_as_percent_of_the_mean_size": 1.2, "mean_absolute_difference_in_changes_between_members_as_percent_of_their_mean_size": 9.6}}}]}